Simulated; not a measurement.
{"material": "amorphous Ge₃₄Sb₃₄Te₃₂", "family": "selector and phase-change alloys", "design": {"base": "Ge", "second": "Te", "second_percent": 32, "third": "Sb", "third_percent": 34, "fourth": null, "fourth_percent": 0}, "nominal_atomic_percent": {"Ge": 34.0, "Sb": 34.0, "Te": 32.0}, "method": "One cell of this glass, which learned potentials quenched from the melt and DFT then relaxed. One cell's values scatter about the glass's. The melts were cooled under a load, which was chosen to bring six trial glasses near their measured densities. So fast a quench leaves more disorder than a real glass has, and the composition may really crystallise or unmix. The cells were relaxed in r²SCAN+rVV10 at one k-point, without spin, first by VASP and then more tightly by our DFT code, which moved this cell's atoms by up to 0.19 Å. The density, the neighbours, the spectrum and HSE06's levels are our DFT code's, of the cells as it left them. The moduli, the formation energy and any dielectric constant are VASP's, of the cells as VASP had left them. A cell counts as relaxed if no force is over 0.15 eV/Å. A learned potential proposes how the ions follow a strain or a field, and directions in which it slides are pinned. That can leave one cell's modulus a fifth too high. The moduli are Voigt's averages, an upper bound. Neighbours are counted within 0.4 Å of the sum of their covalent radii but not across four-membered rings, and their means are over the atoms. The mean bond length averages each kind of bond's median. The formation energy is from the elements' crystals and molecules, whose runs had their own cutoff and k-meshes, with no correction. The electrons' responses are plain r²SCAN's. The spectrum is our DFT code's, of independent electrons on a 2×2×2 mesh, with the empty bands raised by HSE06's shift. Tauc's line is fitted where α is 100,000 to 400,000 per cm. The index is at 1550 nm, from that spectrum alone. The index leaves out the defects' absorption, below the Tauc gap or under 0.25 eV in r²SCAN. A nearly gapless cell's index can be a fifth from the others'. In plain r²SCAN this cell's gap is 0.46 eV at Γ, but 0.08 eV on the spectrum's mesh, so a gap at Γ overstates its band gap.", "check_against_measurements": {"summary": "Against measurements on chalcogenide films and glasses, this method's mean error, and its root-mean-square error in a change, were: density 3% low and 4% (32 cases, and 1 with no value); Young's modulus 14% low and 20% (32 cases); index 7% high and 11% (18 cases); dielectric constant κ 4% high and 24% (8 cases, and 2 with no value); Tauc gap 22% low and 29% (27 cases). Over amorphous materials of all sorts, they were 1% high and 2% for 50 bond lengths, and 1% high and 13% for 53 coordination numbers. Between like materials the Tauc gap did no better than predicting no change. There were too few cases to judge dielectric constant κ. No formation energy or thermal conductivity was compared. The check didn't have our DFT code's relaxation, spectra and levels, so the errors with those are untested.", "properties": {"density": {"bar": "met", "least_change_taken_as_resolved": "10%"}, "Young's modulus": {"bar": "missed, with an error in a change of 20%, against a bar of 13% and 44% for predicting no change", "least_change_taken_as_resolved": "22%"}, "refractive index": {"bar": "missed, with an error in a change of 11%, against a bar of 3.5% and 22% for predicting no change", "least_change_taken_as_resolved": "13%"}, "mean bond length": {"bar": "missed, with an error in a change of 2.7% among films, against a bar of 2% and 22% for predicting no change", "least_change_taken_as_resolved": "4%"}, "mean coordination number": {"bar": "missed, with an error in a change of 13% (15% among films), against a bar of 10% and 69% for predicting no change", "least_change_taken_as_resolved": "17%"}}, "failed": {"Tauc gap, between like materials": "an error in a change of 29%, against a bar of 9% and 24% for predicting no change"}}, "atoms_in_the_cell": {"Ge": 34, "Sb": 34, "Te": 32}, "density_g_per_cm3": 5.807, "youngs_modulus_gpa": null, "mean_coordination": 3.04, "mean_bond_length_angstrom": 2.71, "formation_energy_ev_per_atom": 0.1, "refractive_index": 5.375, "tauc_gap_ev": 0.33, "bulk_modulus_gpa": null, "shear_modulus_gpa": null, "hse06_gap_between_levels_at_gamma_ev": 0.66, "failures": ["It gave no response to a field. As VASP had left it, its gap in r²SCAN is under 0.25 eV on the spectrum's finer mesh, which is too narrow for a finite field, and its response is left out."], "structure_from_the_learned_potential": {"cubic_cell_side_angstrom": 14.413, "positions_angstrom": {"Ge": [[3.96, 4.635, 5.973], [12.49, 7.175, 6.801], [10.138, 7.531, 5.789], [1.754, 1.351, 12.042], [12.766, 2.562, 11.32], [7.044, 1.168, 1.578], [7.877, 7.724, 11.465], [11.723, 0.686, 6.643], [11.859, 9.386, 2.499], [9.14, 9.789, 6.15], [5.132, 4.135, 3.742], [2.356, 12.446, 13.661], [11.868, 11.715, 3.288], [1.947, 11.924, 7.921], [9.04, 4.137, 11.236], [11.955, 11.68, 11.203], [8.885, 3.201, 3.949], [11.838, 12.739, 7.29], [5.519, 7.173, 12.215], [10.483, 11.768, 5.402], [9.893, 6.299, 12.049], [5.6, 11.111, 6.896], [13.916, 12.946, 10.563], [0.198, 3.288, 6.7], [13.426, 3.179, 4.582], [14.19, 4.635, 10.946], [14.231, 13.262, 8.059], [10.537, 12.548, 9.389], [3.384, 6.661, 1.83], [1.494, 11.862, 11.455], [0.98, 6.376, 9.532], [0.202, 5.703, 7.212], [2.979, 12.966, 9.88], [10.619, 2.635, 10.108]], "Sb": [[4.454, 9.433, 11.171], [8.437, 9.131, 0.488], [5.165, 7.833, 5.36], [4.996, 8.782, 8.159], [6.469, 13.112, 0.556], [2.647, 1.185, 9.551], [4.717, 4.695, 11.408], [2.04, 0.267, 2.45], [13.616, 1.53, 8.399], [5.517, 1.236, 10.181], [13.197, 5.869, 1.798], [7.655, 7.625, 8.817], [12.556, 0.778, 4.109], [1.169, 9.381, 14.026], [1.57, 9.19, 11.084], [8.944, 3.243, 13.763], [1.067, 12.076, 1.565], [3.445, 10.621, 2.431], [6.833, 10.155, 4.761], [2.719, 9.455, 5.101], [3.64, 3.926, 1.566], [11.309, 3.79, 7.833], [10.606, 11.983, 13.587], [3.954, 10.324, 13.969], [3.464, 12.205, 5.799], [13.72, 0.353, 12.486], [0.777, 3.982, 2.782], [1.524, 9.289, 7.949], [9.085, 0.403, 9.991], [13.064, 9.679, 7.772], [7.145, 13.07, 7.794], [12.64, 6.16, 12.622], [7.386, 5.502, 3.151], [0.661, 14.135, 4.986]], "Te": [[5.6, 1.05, 7.395], [4.953, 12.927, 2.973], [6.171, 1.713, 4.024], [12.315, 13.22, 1.097], [11.021, 6.409, 8.898], [6.059, 2.972, 14.313], [7.07, 4.657, 9.544], [1.713, 3.894, 12.677], [14.356, 1.763, 1.211], [12.018, 3.619, 13.703], [13.985, 8.144, 3.329], [3.547, 0.336, 13.672], [8.468, 13.413, 5.156], [14.139, 11.422, 4.584], [1.454, 6.668, 14.361], [3.416, 5.469, 9.012], [12.429, 9.202, 10.53], [9.765, 8.049, 3.236], [9.288, 5.991, 0.197], [8.845, 10.55, 8.72], [9.143, 0.154, 12.826], [8.005, 5.9, 5.932], [1.849, 6.184, 5.177], [9.619, 1.478, 2.007], [2.47, 2.334, 5.869], [5.588, 7.331, 0.422], [11.425, 9.208, 14.332], [8.004, 10.209, 12.297], [8.614, 11.738, 1.769], [11.453, 4.764, 3.994], [9.401, 1.925, 6.675], [5.518, 12.775, 10.562]]}}, "structure_relaxed_by_dft": {"cubic_cell_side_angstrom": 14.514, "positions_angstrom": {"Ge": [[4.125, 4.691, 6.169], [12.552, 7.202, 6.905], [10.326, 7.748, 5.704], [1.712, 1.302, 12.038], [12.685, 2.553, 11.634], [7.269, 1.247, 1.776], [7.703, 7.576, 11.532], [11.935, 0.765, 6.552], [12.119, 9.478, 2.536], [9.302, 9.955, 6.248], [5.111, 4.351, 3.839], [2.462, 12.535, 13.664], [12.043, 11.791, 3.412], [1.873, 11.961, 7.86], [8.902, 4.047, 11.152], [11.962, 11.715, 11.375], [9.23, 3.395, 3.904], [11.924, 12.974, 7.37], [5.268, 7.058, 12.028], [10.607, 11.952, 5.514], [9.715, 6.174, 12.148], [5.644, 11.054, 7.058], [13.947, 13.003, 10.733], [0.436, 3.291, 6.815], [13.67, 3.219, 4.71], [14.136, 4.537, 10.984], [14.3, 13.355, 8.253], [10.641, 12.614, 9.473], [3.087, 7.085, 1.857], [1.463, 11.918, 11.528], [0.731, 6.4, 9.665], [0.215, 5.737, 7.256], [2.922, 12.925, 9.859], [10.673, 2.584, 10.141]], "Sb": [[4.344, 9.401, 10.996], [7.771, 8.645, 0.73], [5.437, 7.957, 5.054], [4.917, 8.621, 8.196], [6.681, 13.307, 0.754], [2.644, 1.056, 9.568], [4.55, 4.485, 11.281], [2.185, 0.461, 2.403], [13.778, 1.544, 8.425], [5.349, 1.107, 10.53], [13.506, 6.042, 1.781], [7.6, 7.575, 8.885], [12.872, 0.836, 4.049], [1.038, 9.63, 14.281], [1.407, 9.266, 11.036], [8.814, 2.917, 13.58], [1.05, 12.446, 1.458], [3.512, 11.157, 2.244], [7.023, 10.369, 4.839], [2.98, 9.512, 4.474], [3.586, 4.381, 1.662], [11.542, 3.826, 7.944], [10.646, 11.686, 13.938], [3.943, 10.311, 14.042], [3.544, 12.124, 5.804], [13.807, 0.345, 12.637], [0.906, 4.094, 2.867], [1.417, 9.36, 8.097], [9.144, 0.35, 10.041], [13.098, 9.693, 7.912], [7.176, 13.089, 8.0], [12.508, 6.184, 12.533], [7.053, 6.169, 3.322], [0.866, 14.304, 4.931]], "Te": [[5.701, 1.002, 7.658], [5.136, 13.29, 3.135], [6.293, 1.996, 4.125], [12.249, 13.277, 1.223], [11.056, 6.374, 8.968], [6.156, 2.806, 14.446], [7.015, 4.691, 9.318], [1.711, 3.879, 12.637], [0.121, 1.975, 1.141], [12.067, 3.794, 13.922], [14.18, 8.205, 3.489], [3.657, 0.357, 13.571], [8.563, 13.602, 5.356], [14.347, 11.615, 4.673], [1.227, 6.843, 14.399], [3.194, 5.545, 9.076], [12.551, 9.232, 10.666], [10.031, 8.089, 3.144], [9.187, 6.058, 0.205], [9.076, 10.537, 8.841], [9.356, 0.076, 12.847], [8.351, 5.95, 5.86], [2.06, 6.31, 5.441], [9.855, 1.521, 2.067], [2.687, 2.417, 5.865], [5.276, 7.018, 0.157], [12.084, 9.25, 14.462], [7.997, 9.887, 12.733], [8.61, 11.559, 1.808], [11.704, 4.786, 4.12], [9.646, 2.117, 6.498], [5.417, 12.64, 10.7]]}}, "structure_as_vasp_had_left_it": {"cubic_cell_side_angstrom": 14.523, "positions_angstrom": {"Ge": [[4.132, 4.675, 6.158], [12.556, 7.198, 6.909], [10.327, 7.757, 5.704], [1.719, 1.29, 12.054], [12.702, 2.54, 11.625], [7.275, 1.214, 1.758], [7.709, 7.599, 11.565], [11.934, 0.769, 6.557], [12.112, 9.478, 2.534], [9.299, 9.969, 6.245], [5.118, 4.339, 3.823], [2.461, 12.526, 13.678], [12.043, 11.795, 3.413], [1.876, 11.976, 7.858], [8.943, 4.087, 11.193], [11.984, 11.715, 11.368], [9.202, 3.398, 3.929], [11.918, 12.988, 7.383], [5.272, 7.06, 12.064], [10.607, 11.969, 5.516], [9.761, 6.228, 12.161], [5.648, 11.088, 7.054], [13.967, 13.009, 10.737], [0.421, 3.295, 6.811], [13.666, 3.219, 4.702], [14.166, 4.528, 10.984], [14.306, 13.365, 8.254], [10.634, 12.629, 9.492], [3.058, 7.105, 1.865], [1.471, 11.913, 11.535], [0.77, 6.391, 9.669], [0.223, 5.747, 7.256], [2.926, 12.932, 9.863], [10.664, 2.576, 10.163]], "Sb": [[4.339, 9.396, 11.005], [7.771, 8.757, 0.762], [5.441, 7.945, 5.062], [4.936, 8.639, 8.189], [6.713, 13.288, 0.703], [2.639, 1.061, 9.577], [4.581, 4.481, 11.298], [2.178, 0.445, 2.394], [13.788, 1.547, 8.437], [5.356, 1.121, 10.543], [13.495, 6.04, 1.784], [7.622, 7.599, 8.91], [12.861, 0.831, 4.043], [0.993, 9.631, 14.267], [1.397, 9.255, 11.021], [8.846, 3.046, 13.672], [1.015, 12.438, 1.45], [3.469, 11.118, 2.236], [7.017, 10.377, 4.828], [2.973, 9.509, 4.509], [3.6, 4.414, 1.634], [11.54, 3.812, 7.957], [10.671, 11.696, 13.905], [3.941, 10.295, 14.043], [3.541, 12.155, 5.792], [13.818, 0.335, 12.658], [0.904, 4.09, 2.86], [1.418, 9.363, 8.074], [9.129, 0.337, 10.153], [13.099, 9.699, 7.903], [7.192, 13.129, 7.991], [12.563, 6.199, 12.543], [7.082, 6.145, 3.324], [0.855, 14.312, 4.932]], "Te": [[5.727, 1.049, 7.669], [5.135, 13.247, 3.067], [6.254, 1.953, 4.098], [12.246, 13.295, 1.222], [11.056, 6.372, 8.974], [6.156, 2.75, 14.416], [7.052, 4.703, 9.36], [1.725, 3.872, 12.65], [0.109, 1.965, 1.137], [12.089, 3.796, 13.915], [14.179, 8.208, 3.494], [3.669, 0.338, 13.586], [8.557, 13.622, 5.332], [14.35, 11.613, 4.675], [1.192, 6.838, 14.407], [3.237, 5.531, 9.074], [12.552, 9.226, 10.665], [10.014, 8.086, 3.137], [9.185, 6.069, 0.207], [9.059, 10.559, 8.844], [9.517, 0.14, 12.953], [8.34, 5.965, 5.893], [2.069, 6.304, 5.429], [9.855, 1.544, 2.074], [2.677, 2.399, 5.881], [5.273, 7.033, 0.189], [12.109, 9.247, 14.464], [7.996, 9.933, 12.737], [8.655, 11.549, 1.807], [11.682, 4.782, 4.14], [9.634, 2.105, 6.517], [5.43, 12.651, 10.688]]}}, "electronic_dielectric_constant": null, "notes_on_the_results": {"why_null": "Values of youngs_modulus_gpa, bulk_modulus_gpa and shear_modulus_gpa that aren't known to be sound are left out."}, "run_times": ["melt and quench on a learned NEP in LAMMPS, and an anneal on PET-MAD-S 1.6, 6 runs (100 atoms): 823 to 942 s each on 4 vCPUs (AMD EPYC).", "r²SCAN+rVV10 relaxation in our DFT code, 6 runs (100 atoms): 81 to 120 s each on 8 vCPUs (AMD EPYC).", "r²SCAN optical spectrum and HSE06 levels in our DFT code, 6 runs (100 atoms): 98 to 374 s each on 16 vCPUs (AMD EPYC, Intel Xeon)."]}